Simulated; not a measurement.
{"formula": "HgF2", "space_group": "Fm-3m", "property": "relaxed structure and ground state", "method": {"name": "PBE0", "program": "dft", "in_general": "The crystal is relaxed with density functional theory in a plane-wave PAW code, using PBE0, a hybrid functional with a quarter of exact exchange, with spin. DFT starts from a learned potential's guess (PET-MAD or PET-OMat) where that lies near the starting structure, and from the starting structure too where the guess goes far. A few collinear magnetic orders are tried wherever a moment survives, and the relaxation keeps the starting symmetry unless such an order lowers it. All this is at 0 K, for perfectly ordered crystals, without zero-point energy, spin–orbit coupling, a Hubbard U or long-range dispersion forces. Here r²SCAN relaxes each crystal first and searches its magnetic orders. PBE0 then relaxes it again on a coarser k-mesh, and its energy is corrected to the usual mesh by the change that r²SCAN shows between the two. In HSE06, where we tested it, that leaves an error of about 2 meV per atom in an insulator, and up to 20 in a metal. Where both functionals give a crystal no moments and a gap of over 0.15 eV, and r²SCAN shows that the coarser mesh displaces its structure, that is corrected in the same way.", "caveats": ["PBE0 is meant for wide gaps. In our tests, those that it put under 5 eV were 0.5 eV too wide on average, though ZnO's and AgCl's were a little too narrow."]}, "structure": {"cell": {"a": 5.561}, "sites": [["Hg", "4a", 0, 0, 0], ["F", "8c", 0.25, 0.25, 0.25]], "relaxed_in": "PBE0", "starting_structure": "a measured one from the Crystallography Open Database", "before_relaxation": {"space_group": "Fm-3m", "cell": {"a": 5.54}, "sites": [["Hg", "4a", 0, 0, 0], ["F", "8c", 0.25, 0.25, 0.25]]}}, "values": {"volume_Å3_per_atom": 14.33, "density_g_per_cm3": 9.21, "formation_energy_eV_per_atom": -1.506, "band_gap_eV": 3.63, "least_direct_gap_eV": 3.63, "magnetic_order": "none"}, "measured": ["Measured at an unlisted temperature: a = 5.540 Å (Ebert and Woitinek, Zeitschrift für anorganische und allgemeine Chemie, 1933; COD 1010580). Cells that old were often given in kX units, and so may be 0.2% too short. The relaxed volume is 1.1% larger."], "notes_on_the_results": {"notes": ["Relaxed HgF₂: space group Fm-3m, 3 atoms in the primitive cell, 14.33 Å³ per atom, 9.21 g/cm³", "Neighbours: Hg has 8 F at 2.41 Å [HgF₈ cube]. F has 4 Hg at 2.41 Å. The shortest Hg–Hg distance is 3.93 Å.", "Formation energy: −1.506 eV per atom, from bcc Hg (space group Im-3m; PBE0 puts this form 18 meV per atom lower than α-Hg) and F₂ molecules.", "Magnetism: no moments.", "r²SCAN had relaxed the crystal to 14.23 Å³ per atom.", "Band gap (PBE0): 3.63 eV, direct, at Γ. On this structure r²SCAN's gap is 1.50 eV, and direct. PBE0 is meant for wide gaps. In our tests, those that it put under 5 eV were 0.5 eV too wide on average, though ZnO's and AgCl's were a little too narrow."]}, "run_times": {"this_calculation": ["r²SCAN single point, 3 runs (3 atoms): from 1 s (5×5×5 k-mesh) to 3 s (1,024 k-points) on 4 vCPUs, summing to 6 s.", "r²SCAN relaxation, 2 runs (3 atoms): 3 s (1,024 k-points, 2 steps) and 4 s (6×6×6 k-mesh, 4 steps) on 4 vCPUs.", "PBE0 relaxation (3 atoms, 5×5×5 k-mesh, 4 steps): 10 s on 16 vCPUs (AMD EPYC).", "r²SCAN single point with band energies, 2 runs (3 atoms, 6×6×6 k-mesh): 1 s (bands at 68 k-points) and 1 s (bands at 2 k-points) on 4 vCPUs (AMD EPYC).", "PBE0 single point with band energies (3 atoms, 7×7×7 k-mesh, bands at 3 k-points): 8 s on 16 vCPUs (AMD EPYC).", "Together these used 5.8 vCPU-minutes."]}}